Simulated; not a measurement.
{"formula": "BaAu2GeSe2S2", "space_group": "C2", "property": "Seebeck coefficient against doping and temperature", "of": {"carriers": "holes"}, "method": {"name": "Boltzmann equation at a constant relaxation time, on HSE06's bands with spin–orbit coupling, as our own script fitted them to its levels and r²SCAN's", "program": "The DFT code and BoltzTraP2 26.3.1", "known_error": "In our tests on 16 doped crystals with gaps under 1 eV in r²SCAN, it missed 66 measured coefficients by 20 μV/K in the median, and nine in ten by under 70."}, "notes": ["BoltzTraP2 interpolated the bands from 241 k-points that symmetry leaves distinct, and misses further points near the edges by about 1 meV.", "Each mass is that of one parabolic band with as many holes and the same conductivity or Seebeck coefficient.", "The values without an axis are for grains of all orientations side by side. In so low a symmetry the axes are the conductivity's principal ones, which are found anew at each doping and temperature.", "While one sign of carrier conducts, the coefficient depends on how the relaxation time changes with energy, and not on its length. The second set of values has scattering in proportion to the density of states, which in doped crystals missed measurements by more, nearly always falling short, and sometimes had the wrong sign.", "The highest power factor is sought among the dopings of 10¹⁷ to 10²¹ per cm³ that give the coefficient the carriers' own sign, and leave the Fermi level within 0.5 eV of the gap.", "Doping only moves the Fermi level in the static crystal's bands, which is crude at 10²¹ per cm³. Phonon drag and polarons are left out, and whether the crystal can be so doped or so heated isn't calculated."], "caution": "Some of these results are doubtful; see the notes after them.", "structure": {"cell": {"a": 10.296, "b": 7.807, "c": 6.536, "beta": 127.5}, "sites": [["Ba", "2a", 0, 0, 0], ["Au", "4c", 0.1781, 0.4825, 0.16], ["Ge", "2b", 0, 0.487, 0.5], ["Se", "4c", 0.1684, 0.6654, 0.4557], ["S", "4c", 0.1619, 0.3191, 0.8477]], "relaxed_in": "r²SCAN+rVV10", "starting_structure": "a calculated one from the Open Quantum Materials Database"}, "values": {"net_doping_per_cm3": [1e+18, 1e+19, 1e+20, 1e+21], "seebeck_coefficient_microvolt_per_K": {"300 K": [417, 223, 71, null], "600 K": [502, 306, 129, null], "900 K": [554, 357, 172, null]}, "seebeck_coefficient_with_scattering_by_density_of_states_microvolt_per_K": {"300 K": [373, 183, 44, null], "600 K": [454, 259, 88, null], "900 K": [502, 306, 122, null]}, "seebeck_coefficient_by_axis_microvolt_per_K": {"best conducting": {"300 K": [417, 223, 71, null], "600 K": [502, 305, 128, null], "900 K": [552, 355, 168, null]}, "second": {"300 K": [413, 219, 69, null], "600 K": [498, 302, 126, null], "900 K": [550, 353, 169, null]}, "third": {"300 K": [426, 233, 81, null], "600 K": [518, 322, 143, null], "900 K": [573, 376, 189, null]}}, "conductivity_over_relaxation_time_1e18_per_ohm_m_s": {"300 K": [0.058, 0.58, 5.6, null], "600 K": [0.056, 0.56, 5.4, null], "900 K": [0.053, 0.53, 5.1, null]}, "conductivity_over_relaxation_time_by_axis_1e18_per_ohm_m_s": {"best conducting": {"300 K": [0.093, 0.93, 8.9, null], "600 K": [0.09, 0.9, 8.5, null], "900 K": [0.085, 0.84, 8.0, null]}, "second": {"300 K": [0.061, 0.61, 5.6, null], "600 K": [0.058, 0.57, 5.3, null], "900 K": [0.054, 0.53, 5.0, null]}, "third": {"300 K": [0.02, 0.2, 2.2, null], "600 K": [0.021, 0.22, 2.3, null], "900 K": [0.022, 0.22, 2.2, null]}}, "undoped_seebeck_coefficient_microvolt_per_K": {"900 K": -71}, "undoped_seebeck_coefficient_with_scattering_by_density_of_states_microvolt_per_K": {"900 K": 65}, "undoped_seebeck_coefficient_by_axis_microvolt_per_K": {"best conducting": {"900 K": 216}, "second": {"900 K": -68}, "third": {"900 K": -512}}, "undoped_conductivity_over_relaxation_time_1e18_per_ohm_m_s": {"900 K": 0.001}, "undoped_conductivity_over_relaxation_time_by_axis_1e18_per_ohm_m_s": {"best conducting": {"900 K": 0.0012}, "second": {"900 K": 0.001}, "third": {"900 K": 0.0008}}, "undoped_carriers_of_each_sign_per_cm3": {"900 K": 8800000000000000.0}, "fermi_level_below_the_valence_band_top_eV": {"300 K": [-0.06, 0.01, 0.14, null], "600 K": [-0.18, -0.05, 0.12, null], "900 K": [-0.31, -0.13, 0.09, null]}, "conductivity_mass_in_electron_masses": {"300 K": [0.49, 0.48, 0.51, null], "600 K": [0.5, 0.5, 0.53, null], "900 K": [0.53, 0.53, 0.55, null]}, "seebeck_mass_in_electron_masses": {"300 K": [0.55, 0.54, 0.53, null], "600 K": [0.54, 0.53, 0.53, null], "900 K": [0.54, 0.54, 0.54, null]}, "highest_power_factor_over_relaxation_time_1e10_W_per_m_K2_s": {"300 K": 3.4, "600 K": 9.0, "900 K": 15}, "doping_at_that_power_factor_per_cm3": {"300 K": 3e+19, "600 K": 9e+19, "900 K": 1e+20}, "seebeck_coefficient_at_that_power_factor_microvolt_per_K": {"300 K": 139, "600 K": 139, "900 K": 147}, "gap_of_these_bands_eV": 1.38}, "ground_state": {"method": "r²SCAN+rVV10", "program": "dft", "energy_above_hull_meV_per_atom": 29, "magnetic_order": "none"}, "notes_on_the_results": {"notes": ["The bands are r²SCAN's, corrected by a fit to HSE06's own levels at 40 k-points. Near the edges the fit misses a point that is left out of it by about 3 meV, on average.", "The bands have a gap of 1.38 eV, against a gap of 0.94 eV in r²SCAN with spin–orbit coupling.", "Within 0.3 eV of their top, the valence bands have maxima at the zone-boundary point k = (1, 0, 0) (one valley). Here k is in the reciprocal axes of the conventional cell. Valleys with a barrier of under 15 meV between them count as one.", "The undoped values hang on the gap, and the coefficient above all on the assumption that electrons and holes have the same relaxation time. At 900 K the two sets disagree even in its sign, so the bands alone don't settle it. At 900 K they hold only for a perfect crystal, since a real one's defects can outnumber so few carriers. At 300 and 600 K the gap is too wide for the sums to give them.", "A null Seebeck coefficient at one doping is where the Fermi level would lie over 0.5 eV beyond the gap, which wasn't calculated.", "The remaining notes are on the crystal's structure and ground state.", "At its size, the gap in r²SCAN+rVV10 is typically 20 to 40% too narrow, by our tests, and can be under half the real one."]}, "run_times": {"this_property": ["r²SCAN single point, 2 runs (8 atoms): 11 s (48 k-points) and 27 s (192 k-points) on 4 vCPUs (AMD EPYC).", "r²SCAN single point with band energies (8 atoms, 108 k-points, bands at 185 k-points): 16 s on 16 vCPUs (AMD EPYC).", "r²SCAN single point with band energies (8 atoms, 108 k-points, bands at 10 k-points): 21 s on 4 vCPUs (AMD EPYC).", "r²SCAN+SOC single point with band energies, 5 runs (8 atoms, 105 k-points): from 20 s (bands at 10 k-points) to 50 s (bands at 107 k-points) on 16 vCPUs (AMD EPYC), summing to 2.6 min.", "Gaussian-process model of a hybrid's correction to the bands, 3 runs: 1 to 2 s each on 4 vCPUs (AMD EPYC), summing to 5 s.", "HSE06+SOC single point with band energies, 2 runs (8 atoms, 3×3×3 k-mesh, light settings): 1.8 min (bands at 12 k-points) and 3.1 min (bands at 18 k-points) on 16 vCPUs (AMD EPYC).", "BoltzTraP2, band interpolation and Boltzmann transport (8 atoms, 6 bands, 241 irreducible k-points): 6 s on 4 vCPUs (AMD EPYC).", "BoltzTraP2, band interpolation and search for valleys (8 atoms, 6 bands, 241 irreducible k-points): 4 s on 4 vCPUs (AMD EPYC).", "Together these used 2.2 vCPU-hours."]}}